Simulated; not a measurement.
{"formula": "Hf2PtAu6", "space_group": "C2/m", "property": "plasma frequency and Fermi velocity", "method": {"name": "r²SCAN", "program": "The DFT code and BoltzTraP2 26.3.1", "known_error": "In our tests on 28 metals, its plasma frequencies missed the measured ones by 13% in the median and were mostly too high, most of all in the magnets Fe and FeSn, at 1.7 and 2.6 times the measured."}, "notes": ["BoltzTraP2 interpolated the bands from 2750 irreducible k-points. The sums over the Fermi surface are at 300 K, without spin–orbit coupling. The plasma frequency is Drude's, unscreened. All electrons are taken to have one mean free path λ, which isn't calculated. Correlations that make electrons heavier are left out."], "values": {"plasma_frequency_eV": 3.56, "rms_fermi_velocity_1e5_m_per_s": 4.83, "resistivity_times_mean_free_path_1e-16_ohm_m2": 21.0, "lowest_plasma_frequency_eV": 2.89, "highest_plasma_frequency_eV": 4.25, "resistivity_times_mean_free_path_along_best_axis_1e-16_ohm_m2": 15.9, "resistivity_times_mean_free_path_along_worst_axis_1e-16_ohm_m2": 31.0}, "structure": {"cell": {"a": 13.229, "b": 3.813, "c": 6.994, "beta": 114.3}, "sites": [["Hf", "4i", 0.4414, 0, 0.6829], ["Pt", "2a", 0, 0, 0], ["Au", "4i", 0.1057, 0, 0.6639], ["Au", "4i", 0.2228, 0, 0.3342], ["Au", "4i", 0.3373, 0, 0.0019]], "relaxed_in": "r²SCAN", "starting_structure": "a calculated one from the Alexandria database"}, "ground_state": {"method": "r²SCAN", "program": "dft", "energy_above_hull_meV_per_atom": 100, "magnetic_order": "none"}, "notes_on_the_results": {"notes": ["The plasma frequency is 4.25 eV along b, 3.40 along [10−1] and 2.89 at 22° from the normal to the ab plane, with a root mean square of 3.56. On their own k-mesh, these sums have 0.37 states per eV and atom at the Fermi level.", "The resistivity times λ is 15.9 × 10⁻¹⁶ Ω m² along b, 21.0 at 11° from [10−1] and 31.0 at 26° from [101], with a harmonic mean of 21.0."]}, "run_times": {"this_property": ["r²SCAN single point with band energies, 9 runs (9 atoms, 300 k-points): from 11 s (bands at 137 k-points) to 43 s (bands at 1,016 k-points) on 16 vCPUs (Intel Xeon), summing to 4.2 min.", "BoltzTraP2, band interpolation and Boltzmann transport, 4 runs (9 atoms, 4 bands): from 6 s (137 irreducible k-points) to 34 s (2,750 irreducible k-points) on 4 vCPUs (Intel Xeon), summing to 56 s.", "Together these used 72 vCPU-minutes."]}}